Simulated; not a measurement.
{"molecule": "CHClBr2", "what": "The cross section and rate for the ionisation of dibromochloromethane by electrons, with its polarisability, in the gas", "formula": "CHBr2Cl", "about": "Each species is calculated as one molecule in vacuum, in its lowest form found. Molecules are chosen to fill series, and some have never been made.", "series": ["The ions of CClBr2X, in the gas", "The ions of CHBr2X, in the gas", "The ions of CHClX2, in the gas", "The ions of CHClBrₙ, in the gas"], "method": {"structure": "The lowest form found of the neutral, a singlet, from starts that the learned potential OrbMol-v2 proposed. It was relaxed in ωB97X-D3(BJ), in PySCF.", "cross_section": "The binary-encounter-Bethe (BEB) model of Kim and Rudd (Phys. Rev. A 50, 3954), a formula with no fitted constant, on the binding and kinetic energies of Hartree–Fock orbitals from PySCF 2.15.1. Those are in def2-TZVP. The level with the largest share (94%) of the orbital that ωB97X-D3(BJ)'s ion lacks is moved to ωB97M-V's vertical ionisation energy, as is any that lies above that, and the others keep Hartree–Fock's energies, which are often too deep. The rates depend strongly on those levels, so they're rougher than the peak. It's the total over all the ions that a collision gives, but leaves out excitation followed by autoionisation. Orbitals of like energies are listed together. Atoms beyond Ne have that basis uncontracted, and SBKJC core potentials, after Huo and Kim (Chem. Phys. Lett. 319, 576). Ionisation from those cores is left out.", "on_G₀W₀'s_levels": "The same sum, on ωB97X-D3(BJ)'s orbitals in that basis, with their binding energies from PySCF's G₀W₀ (density-fitted, by analytic continuation), and with no level moved. Each estimates a band of the photoelectron spectrum, without spin–orbit coupling, though beyond about 20 eV a real band often breaks up into satellites. Levels that DFT puts deeper than 40 eV only keep DFT's energies, and are marked so. A level's make-up is Löwdin's, in the free atoms' orbitals.", "dipole_and_polarisability": "ωB97M-V without its VV10 term, in PySCF, with all electrons in x2c-TZVPPall and diffuse functions. The polarisability is the electronic part alone, from the dipole in small static fields."}, "checks_against_measurements": ["On 13 measured peak cross sections of main-group molecules (etchants, CO2 and halides of Si, Ga, Ge and Sn), BEB on Hartree–Fock's levels is off by a mean of 1.54 Å² (20.6%), and it misses the limits that were set beforehand (20% in values, 50% in their differences, and 85% of those with the right sign). Its mean signed error is -9.8%, and its largest is 3.71 Å². Its differences between related molecules are 38% off, and 10 of the 11 that are clearly not zero have the right sign. On those 13, BEB on G₀W₀'s levels is off by 22.7%, and misses the limits too. On 7 more (alcohols, oxides of nitrogen and C2H2), which are too few to judge, the two are off by 12.5% and 20.6%, or 16.1% and 19.5% with a rough value for SiMe4.", "The rates, and the cross sections away from the peak, aren't checked.", "On 240 measured photoelectron bands up to 20 eV, of 50 small closed-shell molecules with no metal (matched in order), G₀W₀ is off by a mean of 0.24 eV (1.6%) and at most 1.0 eV, which passes the limit of 3% that was set beforehand. On 58 measured first bands of closed shells, many with heavy atoms, G₀W₀ is off by a mean of 0.15 eV (1.3%) and at most 0.5 eV, which passes the limit of 3% that was set beforehand. Radicals' aren't checked.", "On 16 measured polarisabilities (of hydrides, halides, three metallocenes and OsO4), ωB97M-V is off by a mean of 0.31 Å³ (3.6%), which passes the limit of 6% that was set beforehand, as do its trends. Its mean signed error is -2.2%, and its largest is 0.93 Å³. Its differences between related molecules are 11% off, and 23 of the 23 that are clearly not zero have the right sign."], "vertical_ionisation_energy_eV": {"ωB97M-V": 10.54, "PBE0-D3(BJ)": 10.25, "r²SCAN-D4": 10.07, "B2GP-PLYP-D3(BJ)": 10.46, "CCSD(T)": 10.6}, "Hartree–Fock_orbitals_[binding_eV,kinetic_eV,electrons]": [[11.1, 20.6, 2, "moved to the ionisation energy"], [11.6, 20.5, 4], [12.0, 21.5, 2], [13.0, 22.8, 4], [16.0, 22.4, 2], [16.3, 24.7, 2], [18.0, 25.0, 2], [23.5, 29.0, 2], [28.6, 14.5, 2], [29.5, 15.7, 2], [32.8, 19.9, 2], [310.7, 436.3, 2]], "BEB_cross_section_Å²": {"12 eV": 0.302, "15 eV": 2.09, "20 eV": 5.18, "30 eV": 9.21, "50 eV": 12.3, "70 eV": 12.7, "100 eV": 12.1, "200 eV": 9.25, "500 eV": 5.26, "1000 eV": 3.14}, "its_peak": {"eV": 67, "Å²": 12.7}, "BEB_rate_coefficient_for_Maxwellian_electrons_m³_per_s": {"kT = 2 eV": {"value": 2.8e-16, "with_the_methods'_highest_and_lowest_ionisation_energies": [2.8e-16, 3.2e-16]}, "kT = 3 eV": {"value": 2.6e-15, "with_the_methods'_highest_and_lowest_ionisation_energies": [2.6e-15, 2.8e-15]}, "kT = 5 eV": {"value": 1.8e-14, "with_the_methods'_highest_and_lowest_ionisation_energies": [1.8e-14, 1.9e-14]}, "kT = 10 eV": {"value": 9.3e-14, "with_the_methods'_highest_and_lowest_ionisation_energies": [9.2e-14, 9.5e-14]}}, "on_G₀W₀'s_levels": {"G₀W₀_levels_[binding_eV,kinetic_eV,electrons,make-up]": [[10.6, 21.1, 2, "92% Br 4p"], [11.1, 20.8, 4, "87% Br 4p"], [11.4, 22.3, 2, "64% Br 4p, 32% Cl 3p"], [12.3, 22.3, 4, "58% Cl 3p, 38% Br 4p"], [15.2, 23.2, 2, "42% Br 4p, 30% C 2p"], [15.4, 25.3, 2, "31% Cl 3p, 29% C 2p"], [16.6, 25.2, 2, "43% C 2p, 21% Cl 3p"], [21.0, 30.0, 2, "23% C 2s, 23% Br 4s"], [25.3, 15.3, 4, "62% Br 4s"], [28.1, 20.4, 2, "32% Cl 3s, 30% C 2s"], [284.3, 435.9, 2, "100% C 1s", "DFT's"]], "BEB_cross_section_Å²": {"12 eV": 0.491, "15 eV": 2.57, "20 eV": 6.01, "30 eV": 10.4, "50 eV": 13.6, "70 eV": 14.0, "100 eV": 13.2, "200 eV": 10.0, "500 eV": 5.66, "1000 eV": 3.37}, "its_peak": {"eV": 65, "Å²": 14.0}, "BEB_rate_coefficient_for_Maxwellian_electrons_m³_per_s": {"kT = 2 eV": 3.6e-16, "kT = 3 eV": 3.2e-15, "kT = 5 eV": 2.1e-14, "kT = 10 eV": 1.1e-13}, "agreement": "Its first level, at 10.63 eV, is within 1% of ωB97M-V's vertical ionisation energy without its spin–orbit shift. Its peak is 10% above that on Hartree–Fock's levels, and its rate at kT = 3 eV is 22% above theirs."}, "in_ωB97M-V": {"dipole_moment_D": 0.91, "mean_polarisability_Å³": 10.6}, "atoms_in_ωB97X-D3(BJ)_Å": "C 0.000 0.000 0.000; H -0.526 -0.942 -0.089; Cl -1.169 1.298 -0.120; Br 0.876 0.007 1.707; Br 1.278 0.079 -1.429", "run_times": ["ωB97X-D3(BJ) relaxations of a neutral species, with its vibrations, and its single points in four functionals and with spin–orbit coupling, and its ions at that structure, its Hartree–Fock orbitals and its dipole in small fields, in PySCF (5 atoms): 486 s on 4 vCPUs (Intel Xeon).", "ωB97X-D3(BJ) single points of a neutral and its cation, with the neutral's Hartree–Fock orbitals and G0W0 levels, in PySCF (5 atoms): 71 s on 4 vCPUs (AMD EPYC)."]}